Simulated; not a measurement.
{"formula": "YZn3As3", "space_group": "Pnma", "property": "spin–orbit splittings at the band edges", "method": {"name": "r²SCAN with spin–orbit coupling", "program": "dft", "known_error": "In our tests on 11 semiconductors with no atom heavier than tellurium, r²SCAN's split-off energies were typically 5% under the measured ones (in Carrier and Wei, arXiv:cond-mat/0403409), while its gaps are usually too narrow, and its spin splittings have had only one test against measurement (Sakano et al., arXiv:1205.3005)."}, "notes": ["The bands, and so the gap, were made self-consistent with spin–orbit coupling, with no atom moved.", "The crystal has an inversion, which with time reversal keeps every level twofold, so no band's spins are split.", "Coordinates of k are in the reciprocal axes of the conventional cell."], "caution": "The crystal's structure or ground state is in some doubt; see the notes after the results.", "values": {"r²SCAN_gap_without_the_coupling_eV": 0.34, "r²SCAN_gap_with_the_coupling_eV": 0.26, "valence_top_at": "Γ", "conduction_bottom_at": "near k = (0.42, 0, 0)", "valence_spin_splitting_meV": 0, "valence_spin_splitting_coefficient_α_eV_Å": 0, "conduction_spin_splitting_meV": 0, "conduction_spin_splitting_coefficient_α_eV_Å": 0}, "structure": {"cell": {"a": 12.507, "b": 3.996, "c": 11.36}, "sites": [["Y", "4c", 0.1621, 0.25, 0.0598], ["Zn", "4c", 0.0557, 0.25, 0.7659], ["Zn", "4c", 0.2253, 0.25, 0.3413], ["Zn", "4c", 0.4332, 0.25, 0.9588], ["As", "4c", 0.1426, 0.25, 0.5653], ["As", "4c", 0.3566, 0.25, 0.7532], ["As", "4c", 0.4154, 0.25, 0.3917]], "relaxed_in": "r²SCAN", "starting_structure": "a guess, made by putting other elements into another crystal's structure, and relaxing or resizing it with learned potentials"}, "ground_state": {"method": "r²SCAN", "program": "dft", "energy_above_hull_meV_per_atom": 56, "magnetic_order": "none"}, "notes_on_the_results": {"notes": ["Without the coupling, neither edge is a threefold level that lies clear of the other bands, so no split-off energy is given.", "The remaining notes are on the crystal's structure and ground state.", "The crystal lies 56 meV per atom above another structure of this formula, one built by analogy with a form of NdZn₃As₃, in space group Ama2.", "In r²SCAN, a gap as narrow as this crystal's is often half the real one, or less."]}, "run_times": {"this_property": ["r²SCAN+SOC single point with band energies (28 atoms, 32 k-points, with a search for the band edges over many further k-points): 38 s on 16 vCPUs (Intel Xeon)."]}}